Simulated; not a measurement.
{"material": "amorphous SiO₂/largely crystalline HfO₂ with an oxide layer of 75% Ta and 25% Li", "family": "dipole layers between amorphous silica and largely crystalline hafnia", "design": {"dopant": "Li", "codopant": "Ta", "share": 75}, "added_cations_1e14_per_cm2": {"Li": 1.81, "Ta": 5.44}, "method": "Learned potentials made this structure. NEP89 quenched the two films, and PET-MAD relaxed them, and then, with every mass set to 25 u, melted the middle of the stack at 5000 K, held it at 3200 K for 4.5 ps, cooled it to 1400 K in 9 ps and then to 100 K, and relaxed it. r²SCAN at 500 eV (PAW, Γ point, dipole correction) then relaxed it for up to 12 steps, towards 0.12 eV/Å. Atoms tagged 0 stayed where the potentials put them, and those tagged 2 moved as one body. The undoped stacks' and crystalline oxides' values were calculated beforehand in the DFT code, with the same PAW files. A threshold shift is the vacuum step of a blank, which is the same stack with a layer of HfO₂, less this stack's.", "check_against_measurements": "This method missed its check: for six elements, differences between mean shifts were 0.32 V off, where 0.25 was allowed and predicting no change gives 0.44. That supports a large change's direction, and not its size. The other quantities are unchecked. No measured shift was compared for Li.", "limits": "There is no silicon channel, gate metal or fixed charge, and the layer was put at the interface by hand. The potentials have no explicit long-range electrostatics. PET-MAD's energies favour large dipoles more than r²SCAN's do, so it probably exaggerates differences between layers. The slab's free faces can set its gap. The melt's height is fixed by an assumed volume for each oxide, which the added thickness mostly repeats.", "note": "This is one small glass. Its step scatters from glass to glass by 0.6 to 1.2 V, depending on the layer, so only the mean of many is a prediction. A state's shares are as the DFT code divides it among the atoms, and another division would give other shares.", "zero_of_the_shifts": "The blank only adds HfO₂ to HfO₂, which should shift nothing, yet its vacuum step lies 0.26 ± 0.05 V from that of the stack with no layer, for an unknown cause. So the zero of these shifts is unsure by about that much, and those from the blank were mostly more negative than the measured ones.", "threshold_shift_of_all_cells_V": {"mean": -0.517, "standard_error": 0.08, "cells": 126, "mean_from_the_stack_with_no_layer": -0.257}, "r2SCAN": {"vacuum_step_hafnia_less_silica_eV": -1.008, "slab_gap_eV": 3.529, "highest_filled_state_shares": {"O": 0.94, "Si": 0.0, "Hf": 0.05, "Ta": 0.0, "Li": 0.0}, "lowest_empty_state_shares": {"O": 0.37, "Si": 0.01, "Hf": 0.1, "Ta": 0.52, "Li": 0.0}, "threshold_shift_V": -0.632, "largest_force_left_eV_per_angstrom": 0.11, "dopants": {"Li": {"effective_coordination_number": 3.06, "oxygen_bond_angstrom": 1.966, "share_of_its_oxygens_on_Si": 0.0, "share_of_its_oxygens_on_Hf": 0.67}, "Ta": {"effective_coordination_number": 4.99, "oxygen_bond_angstrom": 1.951, "share_of_its_oxygens_on_Si": 0.15, "share_of_its_oxygens_on_Hf": 0.7}}, "Si_O_Si_bridges": 45, "oxygens_on_one_Si": 6, "O_O_bonds": 0}, "HSE06_on_that_structure": {"vacuum_step_hafnia_less_silica_eV": -1.097, "slab_gap_eV": 4.603}, "structure_from_the_learned_potentials": {"cell_angstrom": [10.5, 10.5, 29.0], "elements": "O O Si O Si O Si O O O O Si O Si O O Si O O O O O O Si O O O O Si O O O Si Si Si O O Si O O Si O Si O O Si Si O O Si O Si Si O Si Si O O O O O O O O O O O Si O O Si Si O O Hf Hf O O O Hf Hf O O O O Hf Hf O Hf O Hf Hf O O O O O O O Hf Hf O O O O O O O O O Hf Hf O O O Hf Hf O O Hf O Hf O O O O Hf O Hf Hf O Hf Hf O O O O O Hf O Hf O O O Ta O O O Ta O O O O O Ta O O O O Ta O Li O O Li Ta Ta O", "tags": "000011001110110101010000001100001000010110110011101011110100011001001010111221221112122122212111212211112111122112121222212221112221122212121221111111111111111111111111", "positions_angstrom": [[2.664, 7.051, 7.357], [5.564, 3.476, 7.828], [6.219, 0.589, 6.858], [2.446, 10.055, 8.768], [4.051, 2.804, 11.84], [6.19, 0.415, 10.221], [6.163, 3.412, 6.328], [1.375, 8.033, 5.324], [8.124, 9.344, 10.982], [7.093, 6.827, 9.945], [10.307, 7.308, 11.997], [8.824, 4.387, 7.146], [4.709, 2.52, 14.885], [6.499, 4.077, 11.438], [7.292, 1.156, 7.97], [1.171, 5.432, 10.813], [5.41, 6.345, 5.834], [4.254, 7.048, 9.694], [6.736, 7.254, 5.525], [0.093, 9.974, 10.039], [0.376, 8.959, 7.576], [8.032, 5.595, 7.826], [9.531, 3.603, 8.386], [0.558, 3.048, 8.408], [3.46, 4.846, 8.407], [6.916, 9.828, 6.124], [5.469, 3.366, 12.505], [6.899, 3.04, 10.197], [0.179, 8.973, 5.977], [4.008, 6.889, 5.14], [3.392, 2.081, 8.429], [5.607, 4.732, 5.511], [1.2, 3.87, 11.286], [7.649, 8.38, 6.316], [3.836, 6.4, 8.284], [9.908, 4.815, 6.005], [5.872, 1.86, 5.861], [9.333, 10.478, 10.881], [5.21, 6.528, 7.433], [1.425, 7.842, 9.831], [9.145, 4.055, 13.113], [7.77, 8.082, 7.926], [5.626, 6.925, 10.566], [9.652, 6.732, 9.504], [9.162, 8.438, 5.678], [3.307, 0.58, 7.806], [8.198, 6.831, 8.825], [9.594, 0.393, 12.416], [10.422, 3.583, 12.217], [0.934, 4.253, 5.9], [2.574, 3.473, 12.084], [4.21, 3.451, 8.692], [7.229, 1.54, 9.582], [6.466, 10.384, 12.753], [1.088, 9.216, 9.014], [6.548, 9.71, 11.267], [0.987, 2.714, 5.278], [4.358, 3.213, 10.293], [1.383, 4.032, 7.429], [1.86, 5.415, 5.267], [4.829, 0.07, 7.554], [1.108, 2.985, 9.919], [8.728, 1.257, 10.106], [2.594, 0.757, 6.351], [7.766, 3.491, 6.346], [7.896, 4.485, 12.137], [0.278, 0.039, 5.471], [2.464, 6.873, 5.737], [5.651, 8.362, 11.342], [0.528, 1.597, 7.66], [0.387, 6.823, 10.55], [1.073, 1.298, 6.13], [2.438, 3.312, 19.525], [2.488, 5.719, 18.297], [9.092, 5.255, 19.691], [2.482, 8.72, 23.439], [1.012, 8.723, 22.045], [1.205, 9.866, 16.603], [8.982, 8.732, 21.838], [2.484, 1.718, 23.438], [1.044, 10.404, 18.599], [10.206, 3.577, 20.087], [9.663, 9.163, 18.034], [1.336, 10.472, 23.86], [2.067, 3.463, 16.562], [2.483, 5.216, 23.436], [10.4, 3.47, 22.323], [9.811, 7.051, 20.242], [7.736, 5.222, 23.423], [3.781, 6.969, 23.809], [5.146, 6.971, 22.333], [3.714, 1.618, 19.675], [3.78, 10.47, 23.814], [4.986, 3.404, 20.201], [9.154, 0.542, 15.582], [0.875, 8.551, 14.171], [8.983, 1.721, 21.841], [7.67, 3.449, 19.88], [1.015, 5.219, 22.04], [5.144, 10.471, 22.336], [0.744, 3.531, 18.036], [9.601, 5.422, 13.907], [4.903, 10.433, 20.129], [0.041, 5.511, 18.204], [3.728, 8.725, 21.853], [4.631, 6.92, 20.137], [7.112, 7.852, 19.433], [10.476, 1.62, 18.379], [2.68, 1.053, 17.971], [6.258, 8.722, 22.04], [5.147, 3.47, 22.333], [8.237, 2.483, 16.041], [1.789, 8.297, 18.765], [6.26, 1.719, 22.046], [2.42, 10.434, 20.085], [10.401, 6.971, 22.322], [8.723, 8.948, 19.817], [9.033, 6.974, 23.791], [6.59, 10.469, 23.858], [7.735, 8.722, 23.425], [8.986, 5.223, 21.838], [8.236, 0.152, 13.834], [1.336, 3.471, 23.86], [9.031, 10.474, 23.801], [3.732, 1.718, 21.852], [6.336, 7.254, 16.584], [9.981, 9.264, 16.11], [7.43, 5.445, 18.519], [7.738, 1.72, 23.429], [10.398, 10.474, 22.326], [3.78, 3.466, 23.809], [3.474, 2.159, 16.45], [8.819, 1.698, 19.68], [6.26, 5.222, 22.039], [6.591, 3.474, 23.854], [1.338, 6.968, 23.854], [4.53, 8.217, 17.943], [9.031, 3.472, 23.794], [3.711, 8.859, 19.728], [3.732, 5.217, 21.852], [3.641, 4.922, 19.74], [1.014, 1.722, 22.044], [6.592, 6.973, 23.852], [10.231, 10.429, 20.248], [4.918, 0.733, 14.151], [5.613, 5.453, 11.235], [8.609, 2.815, 14.017], [9.703, 3.467, 16.749], [1.367, 6.952, 17.491], [7.619, 1.956, 17.946], [4.815, 9.157, 14.645], [6.741, 3.798, 16.472], [7.702, 0.105, 19.895], [4.868, 2.33, 17.971], [6.435, 3.533, 18.354], [8.709, 8.659, 14.3], [10.404, 7.206, 16.052], [2.683, 7.396, 16.171], [6.692, 0.956, 14.951], [4.61, 7.627, 15.708], [3.347, 0.535, 15.23], [5.453, 4.331, 14.761], [5.025, 5.09, 18.246], [4.76, 6.173, 14.703], [2.287, 9.47, 15.123], [5.979, 6.86, 18.388], [10.06, 7.337, 13.886], [4.075, 1.29, 12.465]]}, "structure_after_r2SCAN": {"cell_angstrom": [10.5, 10.5, 29.0], "elements": "O O Si O Si O Si O O O O Si O Si O O Si O O O O O O Si O O O O Si O O O Si Si Si O O Si O O Si O Si O O Si Si O O Si O Si Si O Si Si O O O O O O O O O O O Si O O Si Si O O Hf Hf O O O Hf Hf O O O O Hf Hf O Hf O Hf Hf O O O O O O O Hf Hf O O O O O O O O O Hf Hf O O O Hf Hf O O Hf O Hf O O O O Hf O Hf Hf O Hf Hf O O O O O Hf O Hf O O O Ta O O O Ta O O O O O Ta O O O O Ta O Li O O Li Ta Ta O", "tags": "000011001110110101010000001100001000010110110011101011110100011001001010111221221112122122212111212211112111122112121222212221112221122212121221111111111111111111111111", "positions_angstrom": [[2.664, 7.051, 7.357], [5.564, 3.476, 7.828], [6.219, 0.589, 6.858], [2.446, 10.055, 8.768], [4.096, 2.832, 11.83], [6.19, 0.516, 10.231], [6.163, 3.412, 6.328], [1.375, 8.033, 5.324], [8.12, 9.4, 10.902], [7.093, 6.819, 9.939], [10.318, 7.318, 11.976], [8.824, 4.387, 7.146], [4.764, 2.563, 14.85], [6.54, 4.136, 11.425], [7.292, 1.156, 7.97], [1.201, 5.447, 10.779], [5.41, 6.345, 5.834], [4.253, 7.05, 9.692], [6.736, 7.254, 5.525], [0.098, 10.02, 10.012], [0.376, 8.959, 7.576], [8.032, 5.595, 7.826], [9.531, 3.603, 8.386], [0.558, 3.048, 8.408], [3.46, 4.846, 8.407], [6.916, 9.828, 6.124], [5.526, 3.382, 12.474], [6.936, 3.127, 10.155], [0.179, 8.973, 5.977], [4.008, 6.889, 5.14], [3.392, 2.081, 8.429], [5.607, 4.732, 5.511], [1.24, 3.894, 11.272], [7.649, 8.38, 6.316], [3.836, 6.4, 8.284], [9.908, 4.815, 6.005], [5.872, 1.86, 5.861], [9.334, 10.526, 10.841], [5.21, 6.528, 7.433], [1.42, 7.86, 9.823], [9.189, 4.1, 13.092], [7.77, 8.082, 7.926], [5.629, 6.959, 10.561], [9.659, 6.727, 9.493], [9.162, 8.438, 5.678], [3.307, 0.58, 7.806], [8.203, 6.831, 8.825], [9.597, 0.421, 12.376], [10.468, 3.61, 12.211], [0.934, 4.253, 5.9], [2.622, 3.517, 12.065], [4.21, 3.451, 8.692], [7.242, 1.611, 9.568], [6.503, 10.405, 12.731], [1.084, 9.229, 9.011], [6.556, 9.774, 11.224], [0.987, 2.714, 5.278], [4.393, 3.228, 10.281], [1.383, 4.032, 7.429], [1.86, 5.415, 5.267], [4.829, 0.07, 7.554], [1.128, 2.996, 9.912], [8.742, 1.32, 10.081], [2.594, 0.757, 6.351], [7.766, 3.491, 6.346], [7.946, 4.536, 12.111], [0.278, 0.039, 5.471], [2.464, 6.873, 5.737], [5.656, 8.43, 11.269], [0.528, 1.597, 7.66], [0.396, 6.829, 10.538], [1.073, 1.298, 6.13], [2.532, 3.343, 19.483], [2.528, 5.788, 18.331], [9.171, 5.302, 19.657], [2.572, 8.764, 23.405], [1.101, 8.767, 22.012], [1.264, 9.93, 16.55], [9.072, 8.776, 21.804], [2.574, 1.762, 23.404], [1.132, 10.456, 18.565], [10.291, 3.635, 20.053], [9.729, 9.21, 17.997], [1.426, 10.516, 23.826], [2.17, 3.521, 16.556], [2.573, 5.26, 23.402], [10.489, 3.514, 22.289], [9.92, 7.088, 20.202], [7.826, 5.266, 23.389], [3.871, 7.013, 23.775], [5.236, 7.015, 22.299], [3.806, 1.664, 19.636], [3.87, 10.514, 23.78], [5.08, 3.45, 20.163], [9.211, 0.582, 15.531], [0.941, 8.566, 14.122], [9.072, 1.765, 21.807], [7.759, 3.471, 19.852], [1.104, 5.263, 22.006], [5.234, 10.515, 22.302], [0.818, 3.586, 17.996], [9.646, 5.45, 13.9], [4.986, 10.47, 20.08], [0.08, 5.547, 18.148], [3.818, 8.769, 21.819], [4.727, 6.962, 20.102], [7.216, 7.863, 19.41], [10.57, 1.674, 18.36], [2.784, 1.06, 17.935], [6.348, 8.766, 22.006], [5.237, 3.514, 22.299], [8.32, 2.522, 16.008], [1.859, 8.361, 18.74], [6.35, 1.763, 22.012], [2.497, 10.491, 20.07], [10.491, 7.015, 22.288], [8.808, 8.985, 19.789], [9.123, 7.018, 23.757], [6.68, 10.513, 23.824], [7.825, 8.766, 23.391], [9.076, 5.267, 21.804], [8.265, 0.176, 13.812], [1.426, 3.515, 23.826], [9.121, 10.518, 23.767], [3.822, 1.762, 21.818], [6.412, 7.293, 16.575], [10.045, 9.321, 16.085], [7.48, 5.46, 18.511], [7.828, 1.764, 23.395], [10.488, 10.518, 22.292], [3.87, 3.51, 23.775], [3.545, 2.189, 16.421], [8.901, 1.728, 19.648], [6.35, 5.266, 22.005], [6.681, 3.518, 23.82], [1.428, 7.012, 23.82], [4.592, 8.248, 17.91], [9.121, 3.516, 23.76], [3.781, 8.915, 19.703], [3.822, 5.261, 21.819], [3.72, 4.961, 19.709], [1.104, 1.766, 22.01], [6.682, 7.017, 23.819], [10.316, 10.467, 20.21], [4.971, 0.769, 14.13], [5.628, 5.507, 11.278], [8.639, 2.86, 13.984], [9.802, 3.488, 16.687], [1.424, 7.01, 17.475], [7.703, 1.991, 17.912], [4.881, 9.18, 14.622], [6.827, 3.844, 16.445], [7.787, 0.138, 19.863], [4.941, 2.379, 17.929], [6.526, 3.574, 18.326], [8.756, 8.69, 14.272], [10.471, 7.257, 16.031], [2.748, 7.434, 16.171], [6.732, 0.98, 14.941], [4.68, 7.668, 15.711], [3.408, 0.561, 15.209], [5.532, 4.386, 14.803], [5.08, 5.134, 18.201], [4.811, 6.207, 14.718], [2.341, 9.5, 15.068], [6.046, 6.897, 18.377], [10.106, 7.369, 13.875], [4.112, 1.319, 12.443]]}, "run_times": ["melt and quench of 2 cells with the learned potential PET-MAD, 64 runs (168 atoms): 2,199 to 11,601 s each on 4 vCPUs (AMD EPYC, Intel Xeon).", "r²SCAN relaxation, 127 runs (168 atoms): 124 to 690 s each on 16 vCPUs (AMD EPYC, Intel Xeon).", "HSE06 single point, 4 runs (168 atoms): 436 to 1,161 s each on 16 vCPUs (AMD EPYC, Intel Xeon)."]}